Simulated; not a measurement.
{"series": "Knocking atoms off Si(111), with one H on each top Si atom, then modified (H replaced by Cl: 9 in the cell, or 7.8 per nm²), along the normal", "what_changes": "the kicked atoms", "about": "These values are gathered from the members' own records, and the series may have further members that aren't given here. A pair of members is compared in the methods that have both. The methods disagree on it if two put it in opposite orders, each by more than any stated margin, and it's otherwise too close to tell if one is within that margin. Signs are counted likewise. A percentage is null where the mean size is within the margin. Agreement between methods doesn't show that they're right.", "quantities": [{"quantity": "the least kick that takes it off, in eV", "methods_and_checks": ["Molecular dynamics in r²SCAN in VASP, on few k-points, with each threshold found to within 3%. Where surfaces are compared, each has one site, chosen for its few bonds to the host, and beside a foreign atom if any is. It needn't be the easiest site. A group's atoms all get the same velocity, and the threshold for a recoil of just one of them could be quite different. A sample was searched again in other functionals. Three thresholds in r²SCAN were checked against electron-beam damage. A threshold's largest part is the energy to free an atom, which was checked by 24 elements' cohesive energies, without zero-point or spin–orbit terms. In r²SCAN those are a mean of 0.36 eV (6%) off, and the differences between elements 0.51 eV (25%), of which 94% have the right sign. The three thresholds meet the marks that were set beforehand, but those differences miss theirs, of 20%, so a comparison between elemental solids is rough."], "members": [{"member": "Cl from atom 63, with 1 bond to Si", "r²SCAN": 4.85}, {"member": "SiCl from atom 54, with 3 bonds to Si", "r²SCAN": 8.32}]}, {"quantity": "the frozen removal energy, in eV", "methods_and_checks": ["In VASP, on few k-points. The energy to take the kicked atoms far away with every atom frozen, theirs and the slab's, as single points on the r²SCAN structure. The slab and the free atoms are each neutral, and each the lowest that a few starting spins led to. The other methods start from r²SCAN's electronic states, and only rVV10 has long-range dispersion. Nothing relaxes, so it's more than a desorption energy. It can't be measured."], "members": [{"member": "Cl from atom 63, with 1 bond to Si", "r²SCAN": 4.02, "r²SCAN+rVV10": 4.17, "PBEsol": 4.29, "RPBE": 3.68, "HSE06": 3.99}, {"member": "SiCl from atom 54, with 3 bonds to Si", "r²SCAN": 6.14, "r²SCAN+rVV10": 6.44, "PBEsol": 5.94, "RPBE": 5.08, "HSE06": 6.22}], "agreement": {"margin": 0.1, "all methods": {"on_each_member's_sign": {"agree": 2, "disagree": 0}, "on_each_pair's_order": {"agree": 1, "disagree": 0}}, "r²SCAN+rVV10 against r²SCAN": {"on_each_member's_sign": {"agree": 2, "disagree": 0}, "on_each_pair's_order": {"agree": 1, "disagree": 0}, "mean_difference": 0.225, "mean_absolute_difference_as_percent_of_the_mean_size": 4.4, "mean_absolute_difference_in_changes_between_members_as_percent_of_their_mean_size": 7.1}, "PBEsol against r²SCAN": {"on_each_member's_sign": {"agree": 2, "disagree": 0}, "on_each_pair's_order": {"agree": 1, "disagree": 0}, "mean_difference": 0.035, "mean_absolute_difference_as_percent_of_the_mean_size": 4.6, "mean_absolute_difference_in_changes_between_members_as_percent_of_their_mean_size": 22.2}, "RPBE against r²SCAN": {"on_each_member's_sign": {"agree": 2, "disagree": 0}, "on_each_pair's_order": {"agree": 1, "disagree": 0}, "mean_difference": -0.7, "mean_absolute_difference_as_percent_of_the_mean_size": 13.8, "mean_absolute_difference_in_changes_between_members_as_percent_of_their_mean_size": 34.0}, "HSE06 against r²SCAN": {"on_each_member's_sign": {"agree": 2, "disagree": 0}, "on_each_pair's_order": {"agree": 1, "disagree": 0}, "mean_difference": 0.025, "mean_absolute_difference_as_percent_of_the_mean_size": 1.1, "mean_absolute_difference_in_changes_between_members_as_percent_of_their_mean_size": 5.2}}}]}